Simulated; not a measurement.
{"formula": "Ba4Cu3Ge20", "space_group": "Pm-3n", "property": "sound speeds, the Debye temperature, and rough estimates of the thermal conductivity", "method": {"name": "Christoffel's equation for sound, starting from the crystal as relaxed in RPBE", "program": "dft", "run_in": "RPBE", "by_quantity": ["Debye temperature, longitudinal speed of sound, transverse speed of sound: RPBE, from the elastic constants"], "in_general": "The elastic constants, from strained cells in the ground state's own method, give the speeds and the Debye temperature. Cahill's model gives the conductivity of a glass, and Slack's formula a rough one for the crystal, with no scattering calculated and the anharmonicity guessed from Poisson's ratio. In our test on 51 measured crystals, with r²SCAN's elastic constants, Slack's was typically off by a factor of 2.6, either way. The ground state's own program gives the stresses. Our own scripts fit the elastic constants to them, and apply the published formulas."}, "caution": "Some of these results are doubtful; see the notes after them.", "structure": {"cell": {"a": 10.925}, "sites": [["Ba", "2a", 0, 0, 0], ["Ba", "6c", 0.25, 0, 0.5], ["Cu", "6d", 0.25, 0.5, 0], ["Ge", "16i", 0.1829, 0.1829, 0.1829], ["Ge", "24k", 0, 0.1192, 0.3166]], "relaxed_in": "RPBE", "starting_structure": "a measured one from the Crystallography Open Database"}, "values": {"longitudinal_sound_speed_of_a_polycrystal_in_km/s": 3.82, "shear_sound_speed_of_a_polycrystal_in_km/s": 2.04, "Debye_mean_of_the_sound_speeds_in_km/s": 2.27, "highest_sound_speed_in_any_direction_in_km/s": 3.95, "lowest_sound_speed_in_any_direction_in_km/s": 1.79, "acoustic_impedance_of_a_polycrystal_in_MRayl": 21.3, "Debye_temperature_from_the_elastic_constants_in_K": 233, "least_lattice_thermal_conductivity_at_300_K_by_Cahill's_model_in_W/(m_K)": 0.5, "lattice_thermal_conductivity_at_300_K_by_Slack's_formula_in_W/(m_K)": null}, "notes_on_the_results": {"notes": ["Sound, from the elastic constants by the DFT code's RPBE: in a polycrystal 3.82 km/s lengthwise and 2.04 in shear, from a bulk modulus of 50.5 GPa, a shear modulus of 23.1 GPa and a density of 5.58 g/cm³. Its acoustic impedance is 21.3 MRayl.", "The three waves' speeds in km/s are 3.65, 2.22 and 2.22 along a. Over all directions they range from 1.79 to 3.95.", "Debye temperature: 233 K, from a mean speed of 2.27 km/s, which is over the single crystal's directions and weights the slowest waves most.", "Cahill's model gives 0.50 W/(m K) at 300 K for the conductivity that its lattice would have as a glass, which is roughly the least that it could have.", "In RPBE it is a metal, whose electrons carry and scatter heat, so Slack's estimate is left out.", "A strain moves atoms by up to 0.14 Å, so a constant may depend on the strain's size."]}, "run_times": {"this_calculation": ["RPBE relaxation in a fixed cell for the elastic constants, 3 runs (54 atoms, 7×7×7 k-mesh): from 14 min to 27 min (both of those: 7 steps) on 32 vCPUs, summing to 67 min.", "RPBE relaxation in a fixed cell for the elastic constants, 4 runs (54 atoms, 7×7×7 k-mesh): from 2.3 min (3 steps) to 2.8 h (7 steps) on 16 vCPUs, summing to 3.0 h.", "RPBE single point for the elastic constants (54 atoms, 7×7×7 k-mesh): 97 s on 16 vCPUs (Intel Xeon).", "Together these used 84 vCPU-hours."]}}